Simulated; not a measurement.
{"formula": "TeO2", "space_group": "C2/c", "property": "point defect", "of": {"defect": "Sn on Te's site"}, "method": {"name": "HSE06 supercell at one k-point, with the atoms held where r²SCAN+rVV10 left them after a search in PBEsol, and corrected for its size", "program": "VASP 6.6.1, with our DFT code for the band gap and the permittivities, and pydefect 0.10.1 for the correction"}, "notes": ["Charges from 0 to −2 were calculated, in a supercell of 48 atoms whose images lie 9.5 Å apart. There, at one mean-value k-point, away from Γ, VASP relaxed eight defect structures with PBEsol, and then, with r²SCAN+rVV10, the best at each charge that the defect held. A relaxation stops, often at its first step in the second functional, once it is predicted to gain under 4 meV more in the first or 8 meV in the second, and that gain is counted. One that runs out of steps may have up to 50 meV left. The size correction (after Kumagai and Oba) uses a static permittivity of 5 to 21 by axis.", "Only the nearest neighbours are listed, so longer bonds may be left out.", "The remaining notes are on the crystal's structure and ground state.", "The gap in r²SCAN+rVV10 is typically 20 to 30% too narrow, by our tests."], "caution": "Some of these results are doubtful; see the notes after them.", "values": {"host_band_gap_eV": 3.77, "stable_charges": [0, -1, -2], "further_charges_may_be_stable": true, "transition_levels": [{"charges": "0/-1", "above_valence_band_eV": 1.94, "below_conduction_band_eV": 1.83}, {"charges": "-1/-2", "above_valence_band_eV": 2.48, "below_conduction_band_eV": 1.29}]}, "structure": {"cell": {"a": 7.236, "b": 4.925, "c": 5.256, "beta": 101}, "sites": [["Te", "4e", 0, 0.1785, 0.25], ["O", "8f", 0.1559, 0.0791, 0.6155]], "relaxed_in": "r²SCAN+rVV10", "starting_structure": "a calculated one from the Alexandria database"}, "ground_state": {"method": "r²SCAN+rVV10", "program": "our DFT code", "energy_above_hull_meV_per_atom": 11, "magnetic_order": "none"}, "notes_on_the_results": {"notes": ["VASP then ran HSE06 on three of the defect's structures and on the perfect cell, with the atoms held. Those are the states that were stable in r²SCAN or might become so, and the hybrid hasn't tested any other charge. The valence-band top is the perfect cell's highest level, moved by r²SCAN's step from its k-point to the true top, and the gap of 3.8 eV is HSE06's by our DFT code. These values leave out spin–orbit coupling, which narrows the ground state's gap by 0.05 eV.", "As the Fermi level rises through the gap, the defect's charge goes from 0 to −1, then −2. (0/−1) lies 1.94 eV above the valence-band top and 1.83 eV below the conduction-band bottom. (−1/−2) lies 2.48 eV above the valence-band top and 1.29 eV below the conduction-band bottom. No positive state was found to be stable in the gap.", "Counting from the valence-band top, the study from r²SCAN+rVV10's energies, in the same gap, has (0/−1) at 1.81 eV; (−1/−2) at 2.35 eV.", "At a charge of −2, it has 4 O at 2.18 to 2.29 Å, where Te had 4 O at 1.92 to 2.09 Å, and lies 0.3 Å off the site. At a charge of −1, with one unpaired electron and 52% of the atoms' spin on one Sn, it has 4 O at 2.06 to 2.15 Å, where Te had 4 O at 1.92 to 2.09 Å. At a charge of 0, it has 6 O at 2.05 to 2.41 Å, where Te had 4 O at 1.92 to 2.09 Å.", "No run was made at a positive charge, since the search stops where PBEsol shows no level of the defect's own for more holes, so such a state isn't ruled out.", "HSE06 often makes so wide a gap too narrow, by a few tenths of an eV or, in the widest, by over 2 eV, so levels may lie further from one edge or both than is given, and one just inside the true gap may be missed.", "The remaining notes are on the crystal's structure and ground state.", "The crystal lies 11 meV per atom above another structure of this formula, a measured one (COD 1530871) in space group P4_32_12, whose strongest bonds, judged by their lengths, form a three-dimensional network."], "on_the_method": {"known_error": "This sort of defect wasn't checked systematically, but donors' levels deeper than 0.1 eV were 0.3 eV from measured ones on average, and anion vacancies' 0.5 eV."}}, "run_times": {"this_property": ["Our DFT code, r²SCAN single point, 2 runs (6 atoms): 4 s (128 k-points) and 5 s (400 k-points) on 4 vCPUs (AMD EPYC).", "Our DFT code, r²SCAN single point with band energies, 3 runs (6 atoms, 128 k-points): from 5 s (bands at 58 k-points) to 10 s (bands at 180 k-points) on 4 vCPUs (AMD EPYC), summing to 20 s.", "Our DFT code, HSE06 single point with band energies (6 atoms, 75 k-points, bands at 4 k-points): 20 s on 16 vCPUs (AMD EPYC).", "Our DFT code, r²SCAN single point with band energies (6 atoms, 192 k-points, bands at 4 k-points): 8 s on 4 vCPUs (AMD EPYC).", "Our DFT code, r²SCAN DFPT Γ-point phonons, permittivity and Born charges with their ground state (6 atoms, 128 k-points, further k-points of its own for the field's response): 16 s on 16 vCPUs (AMD EPYC).", "pydefect, finite-size charge corrections, 9 runs: 2 to 3 s each on 4 vCPUs, summing to 23 s.", "Its runs, timed or not, include those on the perfect crystal, and the semilocal search for the defect's structures."]}}